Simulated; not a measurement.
{"formula": "Sr3Mg2Ga4", "space_group": "C2/m", "property": "relaxed structure and formation energy", "method": {"name": "r²SCAN", "program": "dft", "known_error": "On alloys and other crystals with few anions or none in our tests, it missed measured formation enthalpies by 0.05 eV per atom and volumes by 1.5% on average. Its competing phases and elements may have used any of our builds. Put on one zero, their energies agreed within 0.13 meV per atom in nine of ten, but about one magnetic run in fifty ended in another state."}, "notes": ["A learned potential took the relaxation's first steps, and DFT finished it. No distortion of lower symmetry was looked for, except any that an order of spins or orbitals brings, so the crystal may be unstable against one.", "The hull is built from a list of measured and predicted phases of these elements, in the same method. Most of those were relaxed by a learned potential and then loosely by DFT, which in a few left the potential's cell as it was.", "The states at the Fermi level are averaged over about 0.1 eV.", "A label such as Sr1 counts that element's sites, in the structure's order.", "The formation energy is relative to fcc Sr (ferromagnetic in r²SCAN, unlike the real metal; the moments lower that metal by about 8 meV per Sr atom), hcp Mg and α-Ga.", "Our list of phases has no other structure of this formula, so none was compared."], "structure": {"cell": {"a": 11.931, "b": 4.616, "c": 9.252, "beta": 107.09}, "sites": [["Sr", "2a", 0, 0, 0], ["Sr", "4i", 0.3743, 0, 0.3042], ["Mg", "4i", 0.3229, 0, 0.654], ["Ga", "4i", 0.0821, 0, 0.4262], ["Ga", "4i", 0.2691, 0, 0.9381]], "relaxed_in": "r²SCAN", "before_relaxation": {"source": "a calculated one from the Alexandria database", "space_group": "C2/m", "cell": {"a": 11.926, "b": 4.681, "c": 9.305, "beta": 107.88}, "sites": [["Sr", "2a", 0, 0, 0], ["Sr", "4i", 0.3719, 0, 0.3048], ["Mg", "4i", 0.3245, 0, 0.6558], ["Ga", "4i", 0.0811, 0, 0.4231], ["Ga", "4i", 0.2689, 0, 0.9359]]}}, "values": {"formation_energy_eV_per_atom": -0.399, "energy_above_hull_meV_per_atom": 56, "cohesive_energy_eV_per_atom": 2.64, "band_gap_eV": 0.0, "states_at_fermi_level_per_eV_per_atom": 0.47, "unenhanced_sommerfeld_coefficient_mJ_per_K2_per_mol_of_atoms": 1.12, "density_g_per_cm3": 4.03, "volume_Å3_per_atom": 27.06, "magnetic_order": "none", "dimensions_of_bonding": 3, "is_polar": false, "nearest_neighbours_Å": {"Ga–Ga": 2.67, "Mg–Ga": 2.77, "Sr–Ga": 3.25}, "neighbours": {"Sr1": "8 Ga (2 at 3.42, 4 at 3.51 and 2 at 3.77 Å), 4 Mg at 4.01 Å and 4 Sr at 4.24 Å", "Sr2": "7 Ga (1 at 3.25, 2 at 3.32 and 4 at 3.33 Å), 4 Mg (2 at 3.40, 1 at 3.47 and 1 at 3.52 Å) and 3 Sr (1 at 3.97 and 2 at 4.24 Å) [1 more Ga at 3.97 Å]", "Mg": "4 Ga (2 at 2.77, 1 at 2.88 and 1 at 3.02 Å), 6 Sr (4 at 3.40 to 3.52 and 2 at 4.01 Å) and 2 Mg at 3.68 Å", "Ga1": "1 Ga at 2.70 Å, 3 Mg (2 at 2.77 and 1 at 3.02 Å) and 5 Sr (4 at 3.33 and 1 at 3.77 Å)", "Ga2": "2 Ga at 2.67 Å, 1 Mg at 2.88 Å and 6 Sr at 3.25 to 3.51 Å"}, "lowest_mixture_of_other_formulas": [{"formula": "SrMgGa", "space_group": "P4/nmm", "share_of_atoms": 0.667, "formation_energy_eV_per_atom": -0.382, "structure_is_from": "Alexandria"}, {"formula": "SrGa2", "space_group": "P6/mmm", "share_of_atoms": 0.333, "formation_energy_eV_per_atom": -0.602, "structure_is_from": "the Materials Project"}], "energy_above_that_mixture_meV_per_atom": 56}, "notes_on_the_results": {"notes": ["No moments survive from a start with parallel spins."]}, "run_times": {"relaxation_and_ground_state": ["The learned potential PET-MAD, first guess at the structure, which DFT may not use (9 atoms): 17 s on 4 vCPUs (AMD EPYC).", "r²SCAN single point, 2 runs (9 atoms): 12 s (144 k-points, light settings) and 14 s (36 k-points, spin-polarised) on 4 vCPUs (AMD EPYC).", "r²SCAN single point, 2 runs (9 atoms): 10 s (144 k-points, spin-polarised, light settings) and 12 s (450 k-points) on 16 vCPUs (AMD EPYC).", "r²SCAN relaxation (9 atoms, 180 k-points, 6 steps): 14 s on 16 vCPUs (AMD EPYC).", "r²SCAN single point with band energies (9 atoms, 200 k-points, bands at 282 k-points): 15 s on 16 vCPUs (AMD EPYC).", "Together these used 16 vCPU-minutes."]}}